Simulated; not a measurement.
{"formula": "ScAlTeO6", "space_group": "P-31c", "property": "point defect", "of": {"defect": "Sb on Te's site"}, "method": {"name": "r²SCAN supercell at one k-point, searched from several starting structures in PBEsol, corrected for its size, and set against HSE06's band edges", "program": "VASP 6.6.1, with our DFT code for the band edges and the permittivity, and pydefect 0.10.1 for the correction", "known_error": "Twenty-four acceptors' levels were 0.26 eV from measured ones on average, and mostly too deep, and localised holes were up to 0.8 eV too deep; formation energies were 0.5 eV off for Schottky and Frenkel pairs, nearly all in halides, and a like calculation of neutral oxygen vacancies was 0.8 eV off."}, "notes": ["Charges from +3 to −1 were calculated, in a supercell of 72 atoms whose images lie 9.9 Å apart. There, at one mean-value k-point, away from Γ, VASP relaxed 15 defect structures with PBEsol, and then, with r²SCAN, the best at each charge that the defect held. A relaxation stops, often at its first step in the second functional, once it is predicted to gain under 4 meV more in the first or 8 meV in the second, and that gain is counted. One that runs out of steps may have up to 50 meV left. The size correction (after Kumagai and Oba) uses a static permittivity of 13.3 to 13.4 by axis.", "The remaining notes are on the crystal's structure and ground state.", "The gap in r²SCAN is typically 20 to 30% too narrow, by our tests."], "caution": "Some of these results are doubtful; see the notes after them.", "structure": {"cell": {"a": 4.957, "c": 9.149}, "sites": [["Sc", "2b", 0, 0, 0], ["Al", "2c", "1/3", "2/3", 0.25], ["Te", "2d", "2/3", "1/3", 0.25], ["O", "12i", 0.0026, 0.355, 0.1361]], "relaxed_in": "r²SCAN", "starting_structure": "a calculated one from the Alexandria database"}, "values": {"host_band_gap_eV": 5.29, "stable_charges": [0, -1], "further_charges_may_be_stable": true, "transition_levels": [{"charges": "0/-1", "above_valence_band_eV": 1.33, "below_conduction_band_eV": 3.96, "kind": "hole localised at the defect"}], "formation_energy_with_fermi_level_at_valence_band_top_eV": {"0": 1.77, "-1": 3.1}, "formation_energy_with_fermi_level_in_mid_gap_eV": 0.46, "growth_for_these_energies": {"favours_the_defect": "most", "chemical_potentials_from_elements_at_0_K_eV": {"Sb": -2.83, "Te": -1.47}, "in_equilibrium_with": ["the phases into which the crystal would decompose, in its place", "O₂ gas at 1000 K and 1 bar", "solid Sc₂TeO₆ from the Materials Project", "solid ScSbO₄ from OQMD", "solid Sc₆TeO₁₂ (structure by analogy)"]}, "unpaired_electrons": {"0": 1, "-1": 0}, "capture_of_a_carrier": {"charge_before": 0, "captures": "electron", "zero_phonon_line_eV": 3.96, "relaxation_energy_eV": 1.26, "mean_phonon_energy_meV": 60, "huang_rhys_factor": 21.2, "classical_barrier_to_nonradiative_capture_eV": 1.44, "emission_peak_if_radiative_eV": 2.69, "emission_width_at_300_K_eV": 0.71}}, "ground_state": {"method": "r²SCAN", "program": "our DFT code", "energy_above_hull_meV_per_atom": 24, "magnetic_order": "none"}, "notes_on_the_results": {"notes": ["Aligned by the mean electrostatic potential, HSE06's valence-band top lies 0.84 eV below r²SCAN's, and its conduction-band bottom 0.46 eV above r²SCAN's, whose gap is 3.99 eV with the supercell's settings. These values leave out spin–orbit coupling, which hardly changes the ground state's gap. Unless it is said below, a deep level stays put while those edges move, so its depth changes by that edge's shift.", "At the level (0/−1) the hole is localised on a single O (one with 1 Al, 1 Sb and 1 Sc neighbours). Its energy is taken from the orbital that it empties, in the distorted cell with that orbital filled, since r²SCAN would spread it out, and moves with the valence-band top from r²SCAN to HSE06. It isn't known whether the defect can turn positive, since no starting structure put a second hole into the first one's distortion.", "At a charge of −1, it has 6 O at 1.97 Å, where Te had 6 O at 1.92 Å. At a charge of 0 the defect has the localised hole. 76% of its orbital is on one O, with 7% on another O nearby. The first O's bond to Al, of 1.88 Å, lengthens by 0.07 Å, its bond to Sb, of 1.97 Å, lengthens by 0.11 Å, and its bond to Sc, of 2.08 Å, lengthens by 0.20 Å.", "These energies put the crystal 24 meV per atom above its competing phases of other formulas, which is within the functional's error, so it is taken as level with them, which narrows the chemical potentials' range or fixes them.", "At a charge of 0 the defect can capture an electron from the conduction-band bottom, which frees 3.96 eV. The atoms then move, by 2.4 amu^½ Å in mass-weighted distance, and give 1.26 eV to phonons, so the emission peaks at 2.69 eV. Of that relaxation, 0.40 eV is the correction for the cell's size, mostly for the ions' polarisation beyond it. The motion and its forces are only those within the cell. By the forces that set off that motion, the phonons' mean energy is 60 meV, and so the Huang–Rhys factor is 21. That makes the band 0.65 eV wide at half its height in the cold, and 0.71 eV at 300 K. The two states' parabolas cross 1.4 eV up, which is the classical barrier to capture without light. Any error in HSE06's gap passes into these energies. Stiff modes rule the phonons' mean energy, so the Huang–Rhys factor is a lower bound. The electron is taken from its band's edge, though by this method it first traps itself in this crystal, by 0.85 eV, which would lower the zero-phonon line by as much. In our tests in GaN, this method's emission peaks were 0.15 to 0.9 eV too low.", "At a charge of +1, r²SCAN's own state would be stable. It is left out, since this method can't put a further hole's energy on the same footing as the trapped first one's, so the defect may well turn positive.", "These further numbers aren't settled. A state at a charge of +1 isn't counted, since this method can't put a further, loosely held hole on the same footing as the trapped first one. If it is counted, then by r²SCAN's own states, at +3, +2, +1, 0 and −1, without the trapped one, (+1/0) lies 0.83 eV above the valence-band top.", "By this method a hole also traps itself in the perfect crystal, by 0.75 eV, so no more than the rest of its depth binds it to the defect.", "O₂ is taken as no richer than at 1000 K and 1 bar, and all else is at 0 K. With the Fermi level less than 2.19 eV below the conduction-band bottom its energy is below zero, so it would form until it had pushed the Fermi level back.", "Only the nearest neighbours are listed, so longer bonds may be left out. HSE06 often makes so wide a gap too narrow, by a few tenths of an eV or, in the widest, by over 2 eV, so levels may lie further from one edge or both than is given, and one just inside the true gap may be missed. The edges' error also passes into the formation energies of charged states, and of those with a shallow or localised carrier."]}, "run_times": {"this_property": ["Our DFT code, r²SCAN single point (18 atoms, 75 k-points): 7 s on 4 vCPUs (AMD EPYC).", "Our DFT code, HSE06 single point with band energies (18 atoms, 32 k-points, bands at 3 k-points): 35 s on 16 vCPUs (AMD EPYC).", "Our DFT code, r²SCAN single point with band energies (18 atoms, 144 k-points, bands at 4 k-points): 12 s on 4 vCPUs (AMD EPYC).", "Our DFT code, r²SCAN DFPT Γ-point phonons, permittivity and Born charges with their ground state (18 atoms, 75 k-points, further k-points of its own for the field's response): 35 s on 16 vCPUs (AMD EPYC).", "pydefect, finite-size charge corrections, 21 runs: 2 to 3 s each on 4 vCPUs (AMD EPYC), summing to 46 s.", "Its runs, timed or not, include those on the perfect crystal, and any on an element, but not those behind its hull of competing phases."]}}